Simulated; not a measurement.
{"formula": "AgZnTe2", "space_group": "I-42d", "property": "phonon spectrum", "method": {"name": "harmonic phonons by finite displacements in r²SCAN+rVV10", "program": "The DFT code for the forces and phonopy 4.13 for the dynamical matrices, with our own scripts for the force constants, their interpolation and the sums", "known_error": "In our tests on crystals that r²SCAN makes metals without moments, the entropy at 298 K was typically 2% from the measured one and at worst 13% too low (13 crystals), the highest optical frequency at Γ, without any longitudinal shift, typically 4% and at worst 14% (14), and the zone's boundary wasn't tested. Those tests had phonopy's usual interpolation, and not this one, which hasn't been tested against measurement. It's least sure for the softest sound waves, which it can make too stiff or too soft, and so for the displacements, above all in layers, chains or molecules."}, "notes": ["The force constants are from frozen waves at 4 distinct wavevectors, on a superlattice that is at least 12 Å across. The softest waves were calculated again with more k-points.", "The electrons are smeared by 0.15 eV, which weakens any anomaly that comes from the Fermi surface.", "The sums over the modes are given whether or not the crystal survives to each temperature, and leave out anharmonicity, thermal expansion and the electrons' part.", "The k-points can move a metal's low modes far: in our tests a denser mesh raised one by half in one metal, and made a large imaginary one real in another.", "An instability that the Fermi surface causes between the calculated wavevectors could be missed, as could a weak one to a uniform strain.", "The Debye temperature is that of a Debye spectrum with the same mean frequency, and can lie far from the usual one, which rests on the sound waves.", "Wavevectors q are in the reciprocal axes of the conventional cell.", "The values leave out spin–orbit coupling."], "structure": {"cell": {"a": 6.254, "c": 11.937}, "sites": [["Ag", "4a", 0, 0, 0], ["Zn", "4b", 0, 0, 0.5], ["Te", "8d", 0.2646, 0.25, 0.125]], "relaxed_in": "r²SCAN+rVV10", "starting_structure": "a calculated one from the Alexandria database"}, "values": {"has_imaginary_modes": false, "highest_frequency_cm-1": 183, "optical_frequencies_at_gamma_cm-1": [38, 38, 52, 53, 57, 57, 124, 127, 129, 129, 130, 130, 139, 151, 151, 175, 175, 176, 179, 183, 183], "frequencies_at_zone_boundary_cm-1": {"q = (1/2, 0, 1/2)": [17, 32, 36, 42, 43, 46, 57, 59, 84, 87, 111, 117, 133, 134, 144, 146, 148, 151, 172, 172, 174, 177, 181, 181], "q = (1/2, 1/2, 0)": [30, 30, 32, 32, 36, 36, 53, 53, 97, 97, 108, 108, 142, 142, 145, 145, 147, 147, 171, 171, 178, 178, 178, 178], "q = (0, 0, 1)": [31, 31, 35, 35, 41, 41, 47, 47, 79, 79, 130, 130, 133, 133, 140, 140, 147, 147, 172, 172, 173, 173, 180, 180]}, "dispersion_cm-1": {"(ζ, 0, 0)": {"ζ = 0": [0, 0, 0, 38, 38, 52, 53, 57, 57, 124, 127, 129, 129, 130, 130, 139, 151, 151, 175, 175, 176, 179, 183, 183], "ζ = 1/4*": [16, 20, 36, 40, 40, 51, 52, 56, 58, 113, 115, 126, 128, 137, 139, 142, 150, 151, 174, 174, 175, 178, 182, 182], "ζ = 1/2*": [30, 31, 31, 37, 48, 51, 52, 57, 78, 98, 102, 124, 127, 138, 144, 146, 148, 151, 172, 173, 173, 178, 180, 181], "ζ = 3/4*": [29, 31, 37, 41, 43, 43, 45, 52, 85, 86, 111, 127, 130, 139, 140, 145, 147, 149, 171, 172, 173, 176, 179, 180], "ζ = 1": [31, 31, 35, 35, 41, 41, 47, 47, 79, 79, 130, 130, 133, 133, 140, 140, 147, 147, 172, 172, 173, 173, 180, 180]}, "(ζ, ζ, 0)": {"ζ = 0": [0, 0, 0, 38, 38, 52, 53, 57, 57, 124, 127, 129, 129, 130, 130, 139, 151, 151, 175, 175, 176, 179, 183, 183], "ζ = 1/8*": [8, 13, 31, 37, 40, 50, 52, 57, 57, 117, 119, 126, 130, 136, 136, 140, 151, 151, 174, 175, 175, 179, 183, 183], "ζ = 1/4*": [16, 24, 36, 38, 46, 51, 53, 58, 59, 109, 111, 120, 132, 140, 142, 142, 149, 150, 172, 174, 175, 178, 181, 182], "ζ = 3/8*": [25, 30, 34, 36, 41, 41, 46, 58, 81, 105, 108, 113, 136, 142, 145, 146, 146, 148, 171, 172, 176, 177, 179, 180], "ζ = 1/2": [30, 30, 32, 32, 36, 36, 53, 53, 97, 97, 108, 108, 142, 142, 145, 145, 147, 147, 171, 171, 178, 178, 178, 178]}, "(0, 0, ζ)": {"ζ = 0": [0, 0, 0, 38, 38, 52, 53, 57, 57, 124, 127, 129, 129, 130, 130, 139, 151, 151, 175, 175, 176, 179, 183, 183], "ζ = 1/4*": [9, 9, 20, 38, 38, 51, 52, 56, 56, 120, 125, 127, 130, 130, 135, 139, 151, 151, 175, 175, 175, 178, 183, 183], "ζ = 1/2*": [18, 18, 38, 38, 40, 47, 49, 53, 53, 109, 127, 129, 131, 131, 138, 139, 149, 149, 173, 173, 174, 177, 182, 182], "ζ = 3/4*": [26, 26, 37, 37, 43, 43, 49, 49, 61, 95, 129, 130, 132, 132, 139, 140, 148, 148, 172, 172, 173, 175, 180, 180], "ζ = 1": [31, 31, 35, 35, 41, 41, 47, 47, 79, 79, 130, 130, 133, 133, 140, 140, 147, 147, 172, 172, 173, 173, 180, 180]}}, "density_of_states": {"bin_width_cm-1": 10, "percent_of_modes": [0, 2, 4, 10, 10, 7, 1, 1, 1, 2, 4, 5, 2, 8, 15, 2, 0, 20, 5]}, "mean_frequency_cm-1": 110, "mean_frequency_by_element_cm-1": {"Ag": 94, "Zn": 135, "Te": 105}, "debye_temperature_of_the_mean_frequency_K": 211, "widest_gap_cm-1": 20, "branch_groups": [{"branches": 18, "range_cm-1": [0, 151], "kinetic_energy_percent": {"Te": 54, "Ag": 33, "Zn": 13}}, {"branches": 6, "range_cm-1": [171, 183], "kinetic_energy_percent": {"Zn": 61, "Te": 37}}], "zero_point_energy_meV_per_atom": 20.4, "vibrational_free_energy_meV_per_atom": {"50 K": 18, "100 K": 10, "200 K": -20, "298 K": -62, "600 K": -236, "1000 K": -525}, "vibrational_entropy_J_per_K_mol_atoms": {"50 K": 9.9, "100 K": 21.1, "200 K": 36.3, "298 K": 45.8, "600 K": 63.0, "1000 K": 75.7}, "isochoric_heat_capacity_J_per_K_mol_atoms": {"50 K": 12.4, "100 K": 19.7, "200 K": 23.4, "298 K": 24.2, "600 K": 24.8, "1000 K": 24.9}, "isochoric_specific_heat_at_298_K_J_per_g_K": 0.226, "mean_on_site_force_constant_N_per_m": {"Ag": 72, "Zn": 83, "Te": 105}, "rms_displacement_along_one_axis_at_298_K_Å": {"Ag": 0.168, "Zn": 0.168, "Te": 0.152}, "rms_displacement_along_one_axis_at_0_K_Å": {"Ag": 0.05, "Zn": 0.054, "Te": 0.045}, "rms_displacement_by_axis_at_298_K_Å": {"Ag": {"c": 0.18, "perpendicular to c": 0.162}, "Zn": {"c": 0.18, "perpendicular to c": 0.162}, "Te": {"c": 0.158, "perpendicular to c": 0.15}}}, "ground_state": {"method": "r²SCAN+rVV10", "program": "dft", "energy_above_hull_meV_per_atom": 112, "magnetic_order": "none"}, "notes_on_the_results": {"notes": ["For the interpolation, each force constant is shared among its pair's periodic images, with weights that fall as the seventh power of their distance, and the shares are then adjusted to meet Born and Huang's conditions of rotational invariance and zero stress. That leaves the modes at the superlattice's own wavevectors as they were calculated.", "The zone's boundary is listed only where a wave doubles the cell. The softest mode there has 59% of its kinetic energy on Te, 24% on Zn and 17% on Ag.", "The dispersion's lines are in the reciprocal axes of the conventional cell, and run from Γ up to the wave that doubles the primitive cell. A point with * is interpolated, which is least sure for the lowest branches, and can make a real mode imaginary, or an imaginary one real."]}, "run_times": {"this_property": ["r²SCAN+rVV10 single point (8 atoms, 8×8×8 k-mesh): 56 s on 4 vCPUs (Intel Xeon).", "r²SCAN+rVV10 single point, 44 runs: from 11 s (8 atoms, 1,024 k-points) to 3.3 min (16 atoms, 512 k-points) on 16 vCPUs, summing to 62 min.", "phonopy, phonon spectrum and thermal properties from given force constants (8 atoms): 2 s on 4 vCPUs (AMD EPYC).", "phonopy, phonon spectrum and thermal properties from given force constants (8 atoms): 1 s on 1 vCPU (Intel Xeon).", "phonopy, phonon density of states from given force constants (8 atoms): 1 s on 1 vCPU (Intel Xeon).", "phonopy, phonon dispersion from given force constants (8 atoms): 1 s on 1 vCPU (Intel Xeon).", "Together these used 17 vCPU-hours."]}}